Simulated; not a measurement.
{"formula": "La4N2S", "space_group": "C2/m", "property": "band gap", "method": {"name": "HSE06, without phonons or spin–orbit coupling", "program": "dft", "known_error": "In our tests HSE06 closed several narrow gaps, of up to 0.3 eV, and an optical one of 0.75 eV. A zero can also be false where the real crystal has a lower symmetry."}, "notes": ["The calculation keeps the crystal's symmetry, so it could miss a gap that needs orbitals or charges to order, or atoms to pair."], "values": {"band_gap_eV": 0.0}, "structure": {"cell": {"a": 15.113, "b": 3.722, "c": 6.572, "beta": 114.14}, "sites": [["La", "4i", 0.1499, 0, 0.819], ["La", "4i", 0.3555, 0, 0.6869], ["N", "4i", 0.2524, 0, 0.2672], ["S", "2a", 0, 0, 0]], "relaxed_in": "r²SCAN", "starting_structure": "a calculated one from the Alexandria database"}, "ground_state": {"method": "r²SCAN", "program": "dft", "energy_above_hull_meV_per_atom": 72, "band_gap_eV": 0.0, "magnetic_order": "none"}, "run_times": {"this_property": ["HSE06 single point with band energies (7 atoms, 80 k-points, bands at 14 k-points): 24 s on 16 vCPUs (AMD EPYC)."]}}